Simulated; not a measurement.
{"formula": "TlAcTa2O7", "space_group": "P4/mmm", "property": "orbital make-up of the electronic states", "method": {"name": "r²SCAN, with Löwdin's projections of the states", "program": "our DFT code", "known_error": "In our tests on 61 crystals, our DFT code and VASP agreed within 0.05 eV on a centre and 1 point on a share nine times in ten, but another choice of orbitals often changes a share by 10 to 60% of itself, and typically moves a centre by 0.1 eV, or by 0.3 for an early metal's d and 0.7 for a metal's p."}, "notes": ["Our DFT code projects the states on free atoms' orbitals, made orthogonal by Löwdin's method, and our own script averages over energy, so counts and shares are approximate.", "A shell's centre is the mean energy of the middle 80% of its filled states, over all its element's atoms, and its marks are the means around their 10% and 90% points. Its count includes its share of the bonds, so a formally empty shell has one too.", "What a shell has below the lowest energy that is counted, as in the 2s bands of N, O and F, is left out, so its count can be short.", "Energies are from the valence-band top, and states are counted down to −12 eV, or −17 for Tl 6s. A shell may have gaps between its marks, so its centre is a mean and needn't be a level. Weight in a distant band can pull a mark far out, and the centre too.", "The shares of the highest filled and the lowest empty state are means over any states that are degenerate with them. Those within 0.3 eV can differ, since a flatter band nearby can outweigh that state.", "The rest of the states lies in shells that aren't named, such as most elements' outer s, or in no orbital, as between the atoms. Most metals' empty p shells aren't projected on, so their neighbours' counts and shares take in part of that weight.", "The d shell of Ac is wide enough to take in part of the neighbours' states, so its weight in the filled states can be too high.", "The f shell of Ac is empty in the free atom, so its count is mixed in from other states, and its weight in the filled states depends much on the projection.", "These states are calculated without spin–orbit coupling, which would split Ta 5d and Tl 6p.", "The remaining notes are on the crystal's structure and ground state.", "The gap in r²SCAN is typically 20 to 30% too narrow, by our tests."], "values": {"filled_shells": {"Tl 6s": {"electrons_per_atom": 1.9, "centre_eV": -2.74, "lower_mark_eV": -4.5, "upper_mark_eV": -0.5}, "Tl 6p": {"electrons_per_atom": 0.4, "centre_eV": -2.65, "lower_mark_eV": -4.4, "upper_mark_eV": -1.1}, "Ac 6d": {"electrons_per_atom": 1.0, "centre_eV": -2.69, "lower_mark_eV": -4.8, "upper_mark_eV": -0.8}, "Ac 5f": {"electrons_per_atom": 0.4, "centre_eV": -2.24, "lower_mark_eV": -4.8, "upper_mark_eV": -0.3}, "Ta 5d": {"electrons_per_atom": 2.3, "centre_eV": -3.64, "lower_mark_eV": -5.3, "upper_mark_eV": -1.5}, "O 2p": {"electrons_per_atom": 4.8, "centre_eV": -2.26, "lower_mark_eV": -4.7, "upper_mark_eV": -0.5}}, "shares_within_0.3_eV_of_the_valence_band_top_percent": {"O 2p": 89, "Tl 6s": 5, "Ac 5f": 1, "Ta 5d": 1, "Ac 6d": 1, "the rest": 3}, "shares_within_0.3_eV_of_the_conduction_band_bottom_percent": {"Ta 5d": 94, "O 2p": 3, "Ac 6d": 2, "Ac 5f": 1, "the rest": 1}, "shares_of_the_highest_filled_state_percent": {"O 2p": 93, "Ac 5f": 3, "the rest": 3}, "shares_of_the_lowest_empty_state_percent": {"Ta 5d": 97, "Ac 6d": 3}}, "structure": {"cell": {"a": 3.89, "c": 11.292}, "sites": [["Tl", "1a", 0, 0, 0], ["Ac", "1b", 0, 0, 0.5], ["Ta", "2h", 0.5, 0.5, 0.2902], ["O", "1d", 0.5, 0.5, 0.5], ["O", "2h", 0.5, 0.5, 0.1325], ["O", "4i", 0, 0.5, 0.3276]], "relaxed_in": "r²SCAN", "starting_structure": "a calculated one from the Alexandria database"}, "ground_state": {"method": "r²SCAN", "program": "our DFT code", "energy_above_hull_meV_per_atom": 41, "magnetic_order": "none"}, "run_times": {"this_property": ["Our DFT code, r²SCAN single point with density of states (11 atoms, 147 k-points, 980-point k-mesh for the density of states): 14 s on 16 vCPUs (Intel Xeon)."]}}